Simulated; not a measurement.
{"what": "Modifying a surface, as before an etch: added H, on bare VN(100)", "coverage": "2 H atoms in the cell, which is 3.0 per nm², or 1/4 for each (1×1) cell of the unreconstructed face", "series": "The coverage changes, through 1, 2, 4, 6, 8, 12 and 16 in the cell.", "method": "Plane-wave PAW DFT in our DFT code, with a smooth cutoff centred on 570 eV, a shifted 4×4 mesh, a dipole correction, and Gaussian smearing of 0.2 eV, extrapolated to zero. Slabs and gases were relaxed in r²SCAN+rVV10. RPBE and rev-vdW-DF2 are single points on the r²SCAN+rVV10 structures and lattice, and of those only rev-vdW-DF2 has dispersion. The cell keeps the untreated lattice, so a modified layer can be strained. Energies have no zero-point, thermal or spin–orbit terms, and none is a barrier. Each slab's energy had a search for lower electronic states, spin-polarised ones included. Each gas is the lowest of a few shapes, in each functional's own lowest spin, which needn't be the measured ground state.", "starting_surface": "V₃₂N₃₂, over 67.0 Å². The slab was cut from the bulk crystal, with 4 atomic layers. The lowest 2 are held at the bulk's places.", "search": "Basin hopping with short anneals, on the learned potentials PET-MAD-XS and PET-MAD-S (1.6), which have no spin, tried 5,346 structures, with the added atoms on the surface, in its bonds and beneath it. The lowest structures with other added elements were also tried here, first on a learned potential. The surface's own atoms could move, but none was added or lost. A structure didn't count if a molecule had come off (but for a hydride that hydrogen bonds hold), if two like added atoms had bonded, if one lay among the held atoms, or if it stood over 6 Å above the starting top. DFT calculated 13 of them and relaxed 10, with PET-MAD-S choosing the optimiser's steps. The lowest in this cell needn't be the real surface's form, nor one that it can reach.", "known_errors": "This surface's values haven't been checked against measurements. On elemental metals, r²SCAN+rVV10 overbound 14 measured adatoms by a mean 12% of their bonds (0.41 eV), and RPBE erred by 5%. Against nine measured enthalpies of reactions among main-group gases, the bare electronic energies were off by a mean 2% (0.16 eV) in r²SCAN+rVV10, 8% in RPBE, 5% in rev-vdW-DF2 and 2% in HSE06. Against four of tungsten's fluorides, which also lack spin–orbit coupling, r²SCAN+rVV10 overbound by a mean 7% (0.9 eV). Removal energies haven't been checked against measurements, and aren't etch rates. They can jump by several eV between coverages, with how well the hole heals. Of about 1,600 whose remaining atoms another calculation also reached, a fifth were over 10% lower with the rest in its lowest known form. RPBE's removal energies can be far below the others'. In one test each on Si, TiN and HfO₂, relaxing the slabs in RPBE at its own volume raised them by 1, 5 and 19% (up to 0.65 eV), which closed under a fifth of that difference. A second search, twice as hard and from another seed, ended over 0.05 eV a cell above or below the first in 3 of 78 plain overlayers, and in 33 of 76 rebuilt layers. Those 33 differed by a median 3% of the mean reaction energy (0.04 eV), and four by over 10%. On the same structures and one k-point, VASP differed from our DFT code by a mean 0.7% in both 173 reaction energies (0.01 eV) and 100 removal energies (0.03 eV). ", "doubts": ["Some of these results are doubtful; see the notes after them."], "lowest_structure_in_r²SCAN+rVV10": "The added atoms lie on the surface, and break none of its back bonds.", "reaction_energies_eV (negative is downhill)": [{"reaction": "1/2 H₂(g) → H(surface)", "mean_from_the_starting_surface": {"r²SCAN+rVV10": 0.19, "RPBE": 0.39, "rev-vdW-DF2": 0.27}, "methods_on_its_sign": "they agree", "mean_from_1_to_2_in_the_cell": {"r²SCAN+rVV10": 0.18, "RPBE": 0.45, "rev-vdW-DF2": 0.35}}, {"reaction": "H(g) → H(surface)", "mean_from_the_starting_surface": {"r²SCAN+rVV10": -2.15, "RPBE": -1.9, "rev-vdW-DF2": -2.16}, "methods_on_its_sign": "they agree"}], "taking_off_an_atom": {"about": "The energy to take one atom of the surface into the gas, alone or with ligands from within 5 Å. PET-MAD-S ranked up to 12 unlike atoms that have enough within that reach, mostly with only their own and the nearest others, and DFT relaxed what the easiest of those left behind. That had no further search, so each value is an upper bound on its reaction's energy in this cell. A lone atom was taken from a modified site. Bonds and moves are net changes, since a like atom can drop into the hole. Only these products were tried.", "from_this_surface": [{"leaves_as": "VH(g)", "its_unpaired_electrons_in_r²SCAN+rVV10": 4, "energy_eV": {"r²SCAN+rVV10": 6.29, "RPBE": 5.5, "rev-vdW-DF2": 6.74}, "methods_on_the_sign": "they agree", "bonds_cut": {"V–N": 5}, "its_ligands": "It had 1 of its 1 ligand already.", "atoms_tried": 7, "largest_move_of_the_rest_Å": 0.76, "doubts": ["Some of these results are doubtful; see the notes after them."], "notes_on_the_results": {"doubts": ["It's magnetic in r²SCAN+rVV10 (35.2 μB over all atoms) but hardly or not at all in rev-vdW-DF2, so that may be r²SCAN's known excess of magnetism.", "In r²SCAN+rVV10 the program warned of: unconfirmed state.", "In RPBE the program warned of: unconfirmed state.", "In rev-vdW-DF2 the program warned of: unconfirmed state."]}}], "from_the_starting_surface": [{"leaves_as": "V(g)", "its_unpaired_electrons_in_r²SCAN+rVV10": 5, "energy_eV": {"r²SCAN+rVV10": 7.63, "RPBE": 6.79, "rev-vdW-DF2": 8.02}, "methods_on_the_sign": "they agree", "bonds_cut": {"V–N": 5}, "atoms_tried": 1, "largest_move_of_the_rest_Å": 0.19, "doubts": ["Some of these results are doubtful; see the notes after them."], "with_the_rest_in_its_lowest_known_form": {"about": "Another calculation reached a lower structure of the remaining atoms, by taking VBr₄ off the surface with added Br (4 in the cell). Getting there from this one may take several hops, which weren't calculated, or only another order of the spins.", "energy_eV": {"r²SCAN+rVV10": 7.47, "RPBE": 6.84, "rev-vdW-DF2": 8.05}, "doubts": ["Some of these results are doubtful; see the notes after them."], "notes_on_the_results": {"doubts": ["It's magnetic in r²SCAN+rVV10 (34.9 μB over all atoms) but hardly or not at all in rev-vdW-DF2, so that may be r²SCAN's known excess of magnetism.", "In r²SCAN+rVV10 the program warned of: unconfirmed state.", "In RPBE the program warned of: unconfirmed state.", "In rev-vdW-DF2 the program warned of: unconfirmed state."]}}, "notes_on_the_results": {"doubts": ["It's magnetic in r²SCAN+rVV10 (34.2 μB over all atoms) but hardly or not at all in rev-vdW-DF2, so that may be r²SCAN's known excess of magnetism.", "In r²SCAN+rVV10 the program warned of: unconfirmed state.", "In RPBE the program warned of: unconfirmed state.", "In rev-vdW-DF2 the program warned of: unconfirmed state."]}}]}, "the_modified_layer": {"about": "All in r²SCAN+rVV10, as means over each group. For the surface's own atoms, two numbers are the values before and after the modification. Bonds are judged by distance. A back bond joins two of the starting surface's atoms, other than H and terminal groups, and counts as broken once it's 25% longer or another atom has gone into it. ICOHP (more negative for a stronger covalent bond, and not a bond energy) and the bond order ICOBI come from our DFT code's own, still provisional projection, and compare only between bonds of the same elements. Bader's charges are left out where their basins are in doubt. Löwdin's depend on the projection, and show only trends.", "added_atoms": [{"atoms": "1 H, bonded to 1 N", "height_over_those_Å": 1.0, "Bader_charge_e": 0.39, "Löwdin_charge_e": 0.31, "H–N": {"length_Å": 1.031, "ICOHP_eV": -9.01, "ICOBI": 0.82}}, {"atoms": "1 H, bonded to 1 V", "height_over_those_Å": 1.68, "Bader_charge_e": -0.44, "Löwdin_charge_e": -0.29, "H–V": {"length_Å": 1.685, "ICOHP_eV": -3.27, "ICOBI": 0.69}}], "lowest_and_highest_added_atom_over_the_starting_top_Å": [1.08, 1.67], "mean_distance_to_the_nearest_like_added_atom_Å": {"H": 1.98}, "the_surface's_atoms": [{"atoms": "1 N, bonded to 1 H of the added atoms", "rise_Å": 0.08, "Bader_charge_e": [-1.64, -1.62], "change_of_Löwdin_charge_e": -0.08, "back_bonds_an_atom": {"before": 5.0, "kept": 5.0}, "kept_back_bonds": {"to": "V", "length_Å": [2.074, 2.202], "ICOHP_eV": [-3.29, -2.33], "ICOBI": [0.518, 0.34]}}, {"atoms": "1 V, bonded to 1 H of the added atoms", "rise_Å": 0.15, "Bader_charge_e": [1.68, 1.67], "change_of_Löwdin_charge_e": -0.09, "size_of_the_Hirshfeld_moment_μB": [1.23, 1.18], "back_bonds_an_atom": {"before": 5.0, "kept": 5.0}, "kept_back_bonds": {"to": "N", "length_Å": [2.045, 2.094], "ICOHP_eV": [-3.38, -3.07], "ICOBI": [0.531, 0.458]}}], "broken_back_bonds_in_the_cell": 0, "the_cell's_net_and_summed_absolute_moments_μB": {"before": [5.45, 36.8], "after": [5.1, 36.4], "note": "19.2 of that last sum lies on the held atoms at the slab's back, and not in the modified layer."}}, "levels_eV": {"work_function_before_and_after": {"r²SCAN+rVV10": [3.64, 4.03], "RPBE": [3.5, 3.75], "rev-vdW-DF2": [4.04, 4.24]}, "its_change": {"r²SCAN+rVV10": 0.39, "RPBE": 0.25, "rev-vdW-DF2": 0.2}}, "other_structures": {"others_that_r²SCAN+rVV10_relaxed_to_within_0.01_to_0.2_eV_a_cell": 5, "some_with_other_sites_or_bonds (which needn't be the next lowest)": [{"r²SCAN+rVV10_energy_above_this_one_eV_a_cell": 0.02, "added_atoms": "2 H bonded to 1 N. Broken bonds of the surface's own: 3."}]}, "structure": {"about": "Relaxed in r²SCAN+rVV10, in Cartesian Å, and without its 32 deepest atoms.", "cell": [[8.183, 0.0, 0.0], [0.0, 8.183, 0.0], [0.0, 0.0, 26.0]], "added": ["H 2.07 2.04 10.01", "H 0.18 2.04 9.43"], "others": ["N 8.13 2.05 8.42", "N 8.18 6.14 8.36", "N 4.10 2.05 8.36", "N 6.14 0.01 8.34", "N 6.14 4.08 8.34", "N 4.08 6.14 8.34", "V 2.17 2.05 8.33", "N 2.04 4.10 8.32", "N 2.04 8.17 8.32", "V 6.10 6.14 8.17", "V 4.09 8.17 8.14", "V 4.09 4.10 8.14", "V 0.02 4.22 8.12", "V 0.02 8.05 8.12", "V 6.01 2.05 8.10", "V 2.05 6.14 8.08", "V 4.06 2.04 6.22", "N 6.13 2.05 6.22", "V 2.05 4.03 6.21", "V 2.05 0.06 6.21", "N 2.05 6.14 6.20", "V 6.14 4.11 6.19", "V 6.14 8.17 6.19", "N 0.00 8.18 6.19", "N 0.00 4.09 6.19", "N 4.09 0.00 6.19", "V 8.17 6.14 6.19", "N 4.09 4.09 6.19", "V 4.11 6.14 6.18", "V 0.04 2.05 6.18", "N 6.14 6.14 6.18", "N 2.05 2.05 6.14"]}, "notes_on_the_results": {"doubts": ["It's magnetic in r²SCAN+rVV10 (36.4 μB over all atoms) but hardly or not at all in rev-vdW-DF2, so that may be r²SCAN's known excess of magnetism.", "In r²SCAN+rVV10 the program warned of: unconfirmed state.", "In RPBE the program warned of: unconfirmed state.", "In rev-vdW-DF2 the program warned of: unconfirmed state.", "Of the starting surface: It's magnetic in r²SCAN+rVV10 (36.8 μB over all atoms) but hardly or not at all in rev-vdW-DF2, so that may be r²SCAN's known excess of magnetism.", "Of the starting surface: In r²SCAN+rVV10 the program warned of: unconfirmed state.", "Of the starting surface: In RPBE the program warned of: unconfirmed state.", "Of the starting surface: In rev-vdW-DF2 the program warned of: unconfirmed state."]}, "run_times": ["r²SCAN+rVV10 relaxation of the starting surface in our DFT code, with other functionals' single points (64 atoms): 5,488 s on 16 vCPUs (AMD EPYC).", "r²SCAN+rVV10 relaxations of a gas in our DFT code, with other functionals' single points, 4 runs (1 to 2 atoms): 29 to 2,395 s each on 8 vCPUs (AMD EPYC, AMD EPYC 9755).", "relaxations with the treatment undone, on the learned potential PET-MAD-S (1.6): 45 s on 32 vCPUs (AMD EPYC 9755).", "r²SCAN+rVV10 relaxations of the surfaces that products leave behind, in our DFT code, with other functionals' single points, 3 runs (63 to 64 atoms): 2,286 to 5,754 s each on 32 vCPUs (AMD EPYC, AMD EPYC 9755, Intel Xeon 6975P-C).", "basin hopping on the learned potentials PET-MAD-XS and PET-MAD-S (1.6), 2 runs (66 atoms): 848 to 910 s each on 16 vCPUs (AMD EPYC, Intel Xeon).", "r²SCAN+rVV10 relaxations of a coverage's candidates in our DFT code, with other functionals' single points (66 atoms): 7,926 s on 32 vCPUs (AMD EPYC).", "relaxations with a learned potential, and not DFT (66 atoms): 3 s on one shared H100."]}